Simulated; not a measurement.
{"formula": "SmOI", "space_group": "P4/nmm", "property": "orbital make-up of the electronic states", "method": {"name": "r²SCAN+rVV10, with Löwdin's projections of the states", "program": "our DFT code", "known_error": "In our tests on 61 crystals, our DFT code and VASP agreed within 0.05 eV on a centre and 1 point on a share nine times in ten, but another choice of orbitals often changes a share by 10 to 60% of itself, and typically moves a centre by 0.1 eV, or by 0.3 for an early metal's d and 0.7 for a metal's p."}, "notes": ["Our DFT code projects the states on free atoms' orbitals, made orthogonal by Löwdin's method, and our own script averages over energy, so counts and shares are approximate.", "A shell's centre is the mean energy of the middle 80% of its filled states, over all its element's atoms, and its marks are the means around their 10% and 90% points. Its count includes its share of the bonds, so a formally empty shell has one too.", "What a shell has below the lowest energy that is counted, as in the 2s bands of N, O and F, is left out, so its count can be short.", "Energies are from the valence-band top, and states are counted down to −12 eV. A shell may have gaps between its marks, so its centre is a mean and needn't be a level. Weight in a distant band can pull a mark far out, and the centre too.", "The shares of the highest filled and the lowest empty state are means over any states that are degenerate with them. Those within 0.3 eV can differ, since a flatter band nearby can outweigh that state.", "The rest of the states lies in shells that aren't named, such as most elements' outer s, or in no orbital, as between the atoms. Most metals' empty p shells aren't projected on, so their neighbours' counts and shares take in part of that weight.", "The d shell of Sm is wide enough to take in part of the neighbours' states, so its weight in the filled states can be too high.", "These states are calculated without spin–orbit coupling, which would split I 5p.", "The remaining notes are on the crystal's structure and ground state.", "Sm is calculated as trivalent, with its 4f electrons held in the core, so their moment and levels are left out. Its PAW file is pslibrary's, regenerated with an added f projector that was set by agreement with VASP.", "Sm's empty 4f level may really lie below the conduction band, and narrow the gap.", "The gap in r²SCAN+rVV10 is usually too narrow, unless a real 4f level lies inside it.", "With spin–orbit coupling a gap in r²SCAN+rVV10 is usually too narrow, so it needn't be nearer the real one than the gap without.", "The ground state's values with spin–orbit coupling are our DFT code's without it, plus the changes that VASP finds in r²SCAN, since our DFT code can't add it with our PAW files that hold 4f electrons in the core."], "caution": "The crystal's structure or ground state is in some doubt; see the notes after the results.", "structure": {"origin_choice": 2, "cell": {"a": 4.004, "c": 9.206}, "sites": [["Sm", "2c", 0.25, 0.25, 0.1234], ["O", "2a", 0.75, 0.25, 0], ["I", "2c", 0.25, 0.25, 0.6725]], "relaxed_in": "r²SCAN+rVV10", "starting_structure": "a calculated one from the Materials Project"}, "values": {"filled_shells": {"Sm 5d": {"electrons_per_atom": 1.4, "centre_eV": -2.84, "lower_mark_eV": -5.7, "upper_mark_eV": -1.2}, "O 2p": {"electrons_per_atom": 4.8, "centre_eV": -2.54, "lower_mark_eV": -3.6, "upper_mark_eV": -1.2}, "I 5p": {"electrons_per_atom": 5.4, "centre_eV": -1.33, "lower_mark_eV": -2.8, "upper_mark_eV": -0.4}}, "shares_within_0.3_eV_of_the_valence_band_top_percent": {"I 5p": 86, "O 2p": 9, "Sm 5d": 4, "the rest": 1}, "shares_within_0.3_eV_of_the_conduction_band_bottom_percent": {"Sm 5d": 76, "O 2p": 4, "I 5p": 1, "the rest": 20}, "shares_of_the_highest_filled_state_percent": {"I 5p": 87, "O 2p": 10, "Sm 5d": 2, "the rest": 1}, "shares_of_the_lowest_empty_state_percent": {"Sm 5d": 76, "O 2p": 5, "I 5p": 1, "the rest": 18}}, "ground_state": {"method": "r²SCAN+rVV10", "program": "our DFT code", "energy_above_hull_meV_per_atom": 0, "magnetic_order_without_4f_moments": "none"}, "notes_on_the_results": {"notes": ["The remaining notes are on the crystal's structure and ground state.", "Learned potentials relaxed some other structures of this formula and put them higher, and DFT didn't calculate them, so one may still be lower.", "The ground state's band edges weren't searched for again with spin–orbit coupling, so its gap with that may be too wide."]}, "run_times": {"this_property": ["Our DFT code, r²SCAN+rVV10 single point with density of states (6 atoms, 108 k-points, 1,176-point k-mesh for the density of states): 10 s on 16 vCPUs (Intel Xeon)."]}}